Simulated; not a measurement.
{"formula": "Cs2KUF8", "space_group": "I-4m2", "property": "relaxed structure and formation energy", "method": {"name": "r²SCAN+U (U = 1 eV on uranium)", "program": "dft", "known_error": "On oxides and halides of Ce and uranium in our tests, it missed measured formation enthalpies by 0.04 eV per atom on average."}, "notes": ["A learned potential took the relaxation's first steps, and DFT finished it. No distortion of lower symmetry was looked for, except any that an order of spins or orbitals brings, so the crystal may be unstable against one.", "The values with spin–orbit coupling rest on a further run, with no atom moved and the spins started along c. All the others leave it out.", "The hull is built from a list of measured and predicted phases of these elements, in the same method. Most of those were relaxed by a learned potential and then loosely by DFT, which in a few left the potential's cell as it was.", "The energies of the metals with a U, and of O₂, F₂ and Cl₂, each have a shift that is fitted to measured formation enthalpies.", "In our tests on fluorides of Cr and Co, the method favoured the metal's higher valence by about 0.2 eV per metal atom, which bears on the energy above the hull.", "A label such as Cs1 counts that element's sites, in the structure's order.", "The formation energy is relative to bcc Cs, bcc K, uranium's fitted energy and F₂'s fitted energy.", "Our list of phases has no other structure of this formula, so none was compared.", "The moments on uranium are the spins alone, without the orbital moment, which opposes the spin and is usually as large or larger. The real moments on uranium, and their order, may be quite different, or they may vanish.", "Uranium has no stable isotope, so this crystal is radioactive.", "The formation energy isn't corrected for spin–orbit coupling.", "In our tests on UO₂, CeO₂ and CeF₃, the gap in r²SCAN+U was about 1 to 3 eV too narrow (against the measured gaps in Chen and Kaltsoyannis, J. Phys. Chem. C 126, 11426, 2022; Lukens et al., Chemical Science, 2023; and Itoh et al., Journal of Luminescence, 2009).", "With spin–orbit coupling a gap in r²SCAN+U is usually too narrow, so it needn't be nearer the real one than the gap without.", "r²SCAN+U can choose the wrong magnetic order, or give one to a crystal that really has none."], "caution": "Some of these results are doubtful; see the notes after them.", "values": {"formation_energy_eV_per_atom": -3.447, "energy_above_hull_meV_per_atom": 23, "band_gap_eV": 1.69, "gap_is_direct": true, "least_direct_gap_eV": 1.69, "density_g_per_cm3": 4.67, "volume_Å3_per_atom": 20.59, "magnetic_order": "ferromagnetic", "kind_of_order_is_decided_in_this_method": false, "net_moment_μB_per_formula_unit": 1.0, "band_gap_with_spin_orbit_eV": 1.48, "dimensions_of_bonding": 3, "is_polar": false, "nearest_neighbours_Å": {"U–F": 2.2, "K–F": 2.85, "Cs–F": 2.92}, "neighbours": {"Cs1": "8 F at 2.92 Å [distorted CsF₈ cube]", "Cs2": "8 F at 3.03 Å", "K": "8 F at 2.85 Å [distorted KF₈ cube]", "U": "8 F at 2.20 Å [UF₈ cube]", "F": "1 U at 2.20 Å, 1 K at 2.85 Å and 2 Cs at 2.92 and 3.03 Å"}, "lowest_mixture_of_other_formulas": [{"formula": "Cs3UF8", "space_group": "P6_3mc", "share_of_atoms": 0.667, "formation_energy_eV_per_atom": -3.463, "structure_is_by_analogy": true}, {"formula": "K3UF8", "space_group": "I4/mmm", "share_of_atoms": 0.333, "formation_energy_eV_per_atom": -3.483, "structure_is_by_analogy": true}], "energy_above_that_mixture_meV_per_atom": 23}, "structure": {"cell": {"a": 6.431, "c": 11.947}, "sites": [["Cs", "2a", 0, 0, 0], ["Cs", "2c", 0, 0.5, 0.25], ["K", "2b", 0, 0, 0.5], ["U", "2d", 0, 0.5, 0.75], ["F", "16j", 0.1933, 0.2972, 0.6436]], "relaxed_in": "r²SCAN+U (U = 1 eV on uranium)", "before_relaxation": {"source": "a calculated one from the Alexandria database", "space_group": "I-4m2", "cell": {"a": 6.487, "c": 12.132}, "sites": [["Cs", "2a", 0, 0, 0], ["Cs", "2c", 0, 0.5, 0.25], ["K", "2b", 0, 0, 0.5], ["U", "2d", 0, 0.5, 0.75], ["F", "16j", 0.1932, 0.2984, 0.6442]]}}, "notes_on_the_results": {"notes": ["The lowest orders that were compared lie within 1 meV per magnetic atom of each other, so in this method the crystal would order only below about 10 K, if at all, unless other pairs of spins couple more strongly.", "The magnetic order is undecided, since the lowest states are too close to rank with confidence.", "Occupations of the f shells' natural orbitals, out of 1 for each spin, with U = 1 eV on uranium: U, majority 0.99, 0.17, 0.12, 0.11 × 2, 0.08 × 2 and minority 0.17, 0.11, 0.10 × 2, 0.07 × 2, 0.06. These 5f orbitals are found without spin–orbit coupling, which would mix them, so the real states are combinations of them.", "The electrons with a U may settle in several states, and this is the lowest that a search found in this cell.", "The band gap is direct, at the zone-boundary point k = (0, 0, 1). Both edges of the gap belong to the majority spin. Here k is in the reciprocal axes of the conventional cell."]}, "run_times": {"relaxation_and_ground_state": ["The learned potential PET-OMat, first guess at the structure, which DFT may not use (12 atoms): 9 s on 4 vCPUs (AMD EPYC).", "r²SCAN+U single point, 10 runs: from 11 s (12 atoms, 3×3×3 k-mesh, light settings) to 54 s (12 atoms, 144 k-points, spin-polarised) on 4 vCPUs (Intel Xeon), summing to 4.5 min.", "r²SCAN+U single point, 2 runs (24 atoms, spin-polarised): 8 s (32 k-points, light settings) and 14 s (72 k-points) on 16 vCPUs (AMD EPYC).", "r²SCAN+U search for the lowest filling of the orbitals, 2 runs (12 atoms, 16 k-points, spin-polarised, light settings): 11 to 42 s each on 4 vCPUs (Intel Xeon).", "r²SCAN+U relaxation (12 atoms, 36 k-points, spin-polarised, 5 steps): 1.9 min on 4 vCPUs (Intel Xeon).", "r²SCAN+U single point with band energies (12 atoms, 144 k-points, bands at 40 k-points, spin-polarised): 26 s on 16 vCPUs (Intel Xeon).", "r²SCAN+U single point with band energies, 2 runs (12 atoms, spin-polarised): 30 s (3×3×3 k-mesh, bands at 11 k-points) and 67 s (144 k-points, bands at 3 k-points) on 4 vCPUs (Intel Xeon).", "r²SCAN+U+SOC single point with band energies, 2 runs (12 atoms, 3×3×3 k-mesh): 59 s (bands at 11 k-points) and 3.5 min (with a search for the band edges over many further k-points) on 16 vCPUs (Intel Xeon).", "Together these used 2.0 vCPU-hours."]}}